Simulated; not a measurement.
{"formula": "YNiSb", "space_group": "F-43m", "property": "the gap and the moments in a hybrid functional", "method": {"name": "a hybrid functional, starting from the crystal as relaxed in r²SCAN", "program": "dft", "settings": {"hybrid": "B3LYP"}, "run_in": "B3LYP", "as_run": ["The DFT code calculated the crystal as relaxed in r²SCAN, with no atom moved, in B3LYP, which has 20% exact exchange at every range, with parameters fitted to molecules."], "in_general": "Bands and any moments are made self-consistent in the hybrid from the ground state's magnetic order, with atoms held and without spin–orbit coupling. The less a crystal screens, the more exact exchange it needs. In our tests against 125 nonmagnetic solids' measured gaps, HSE06 was mostly nearer where PBE0 gave under 5 eV, which averaged 0.5 too wide. PBE0 was nearer above. Beyond 6.5 eV both fell short. The DFT code gives the levels and the moments, and our own scripts find the band edges among them."}, "notes": ["The DFT code calculated the crystal as relaxed in r²SCAN, with no atom moved, in B3LYP, which has 20% exact exchange at every range, with parameters fitted to molecules."], "values": {"band_gap_by_B3LYP_in_eV": 0.91}, "structure": {"cell": {"a": 6.33}, "sites": [["Y", "4a", 0, 0, 0], ["Ni", "4c", 0.25, 0.25, 0.25], ["Sb", "4b", 0.5, 0.5, 0.5]], "relaxed_in": "r²SCAN", "starting_structure": "a measured one from the Crystallography Open Database"}, "notes_on_the_results": {"notes": ["Band gap (B3LYP): 0.91 eV, indirect, from Γ to X. The least direct gap is 1.87 eV, at a point near k = (0.13, 0.04, 0.01). r²SCAN's own gap is 0.40 eV, and its least direct gap is 1.30 eV. Here k is in the reciprocal axes of the conventional cell."]}, "run_times": {"this_calculation": ["B3LYP single point (3 atoms, 6×6×6 k-mesh): 8 s on 16 vCPUs (Intel Xeon).", "B3LYP single point with band energies (3 atoms, 6×6×6 k-mesh, bands at 1 k-point): 18 s on 16 vCPUs (Intel Xeon).", "Together these used 6.9 vCPU-minutes."]}}